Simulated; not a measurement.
{"formula": "MnAl2AsO8", "space_group": "Cmmm", "property": "magnetocrystalline anisotropy and orbital moments", "method": {"name": "r²SCAN with spin–orbit coupling, by second variation with a local stand-in for r²SCAN's exchange–correlation kernel in the spins' response", "program": "dft", "known_error": "On 20 ferromagnetic metals in our tests, given their measured structures and orders, it had the measured easy direction for 15 and the anisotropy constant within a factor of two for 10, but another order can reverse its sign."}, "notes": ["These values belong to the calculated collinear order, which may well not be the real one, and another order would have others.", "The finest k-mesh has 3,360 points, with 70 empty bands and a smearing of 0.1 eV.", "An element's sites are numbered as they come in the structure.", "The remaining notes are on the crystal's structure and ground state.", "r²SCAN+U can choose the wrong magnetic order, or give one to a crystal that really has none."], "caution": "The crystal's structure or ground state is in some doubt; see the notes after the results.", "values": {"anisotropy_constant_MJ_per_m3": null}, "structure": {"cell": {"a": 6.084, "b": 6.273, "c": 5.696}, "sites": [["Mn", "2a", 0, 0, 0], ["Al", "4l", 0, 0.5, 0.2516], ["As", "2d", 0, 0, 0.5], ["O", "4g", 0.3046, 0, 0], ["O", "4h", 0.2989, 0, 0.5], ["O", "8n", 0, 0.1927, 0.2572]], "relaxed_in": "r²SCAN+U (U = 1.7 eV on Mn)", "starting_structure": "a calculated one from the Alexandria database"}, "ground_state": {"method": "r²SCAN+U", "program": "dft", "energy_above_hull_meV_per_atom": 67, "magnetic_order": "ferromagnetic", "kind_of_order_is_decided_in_this_method": false}, "notes_on_the_results": {"notes": ["None of the figures below is given as a value, since it is an oxide or a halide that comes out as a metal, which is often false and then spoils the anisotropy.", "Spin–orbit coupling is added to the collinear state by second variation. In r²SCAN the spin moments within atomic spheres are Mn 2.35, O1 −0.14 μB. This calculation leaves out the U, so its moments and gap differ from the ground state's. The net spin moment gives μ₀M = 0.25 T.", "The easiest direction comes out as a. Spins along b cost 0.0298 meV per magnetic atom more, and along c, the hardest, 0.1060. The barrier between the first two is K = 0.044 MJ/m³, to within about 0.007 from the k-points and their smearing.", "Orbital moments within atomic spheres, in second variation, with the spins along a and then along b, and positive where parallel to the atom's spin: Mn −0.020 and −0.015; O1 0.003 and −0.001 μB.", "The remaining notes are on the crystal's structure and ground state.", "The magnetic order is undecided, since the lowest states are too close to rank with confidence.", "The ground state's Fermi level lies about 0.7 eV below a gap of about 1.5 eV, with 1 hole between them for every 12 atoms.", "The crystal comes out as a metal with its U, which suits insulators: a U favours moments, and an order of charges or orbitals that would open a gap can be missed."]}, "run_times": {"this_property": ["r²SCAN single point with force-theorem magnetic anisotropy, 2 runs (12 atoms, 420 k-points, spin-polarised): 31 s and 84 s (3,360-point k-mesh for the non-self-consistent bands) on 16 vCPUs (AMD EPYC).", "pymatgen, Ewald sums of magnetic dipoles: 1 s on 4 vCPUs (Intel Xeon).", "Together these used 31 vCPU-minutes."]}}